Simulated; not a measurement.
{"material": "amorphous Nb₀.₉Hf₀.₁O₂.₄₅ on monolayer WS₂", "family": "amorphous insulators on monolayer channels", "design": {"channel": "WS2", "host": "Nb", "guest": "Hf", "share": 0.1, "nitrogen": 0}, "what": "one periodic stack of amorphous Nb₀.₉Hf₀.₁O₂.₄₅ and monolayer WS₂, with two interfaces", "formula": "Hf3Nb28W12H8O80S24", "method": "A stack is periodic, with one perfect trigonal prismatic sheet of 12 formula units between the two faces of a film of the insulator. The film was melted and quenched alone by the learned potential PET-MAD, with every mass set to 25 u, and four hydrogens on each face, which extra anions balance (two H₂O in an oxide). Restraints kept it within 21 Å, the anions apart, and each hydrogen on an anion near its face. That potential, with D3's dispersion, laid the sheet on the film and set the stack's height. Then r²SCAN+rVV10 relaxed its atoms for up to about eight steps at Γ, and r²SCAN at one other k-point lined up the sheet and the film's middle by the potentials at their atoms. The insulator's edges are medians over 6 cells of the glass alone, which PET-MAD quenched and r²SCAN relaxed. They are from PBE0 with 1/ε∞ of exact exchange, in one snapshot of PET-MAD's zero-point and 300 K vibrations. The sheet is cut from the 2H crystal, as r²SCAN+rVV10 relaxes that. Its edges are the free sheet's in HSE06, each moved as spin–orbit coupling moves r²SCAN's. The code is our DFT code, but for the crystal, the spin–orbit shifts and the glass's ε∞, which are VASP's.", "check_against_measurements": {"summary": "This method failed its check, against 20 barriers for holes by photoemission on MoS₂ and WS₂ of one or more layers. A change of insulator was 1.31 eV off (root mean square), where 0.5 was allowed and predicting no change gives 1.28. The values were 1.0 eV off, and the worst, one each of TiO₂ and ZnO, 2.5 eV. Three changes of channel on silica were 0.95 eV off, against 0.57. Six conduction edges by internal photoemission were from 0.4 eV too low to 1.4 eV too high. These figures are from before hydrogen was tethered to the anions in the melt. The channel's gap, which the barrier for electrons subtracts, is unchecked, as are the density, the permittivity and the bonds.", "properties": {}}, "caveats": ["The barriers rest on the dipoles of the film's faces, which the potential and the assumed amount of hydrogen set, and the standard errors leave that out. The potential feels no long-range field, and nothing keeps a film unpolarised. So a stack's barriers are for the film's middle, between faces whose own can differ by 2 eV. An insulator that is grown on a sheet may meet it quite differently, and its screening of the sheet's gap isn't included.", "A stack has a gap if r²SCAN gives it over 0.3 eV at its one k-point. The others are averaged in, and the mean is unsound if they are the majority.", "By our own rule, a cell is partly crystallised if its cations' strongest Bragg peak is over half a perfect crystal's. Glassy ones have 0.15 to 0.4 of it, and some lie between.", "The hybrid's gaps of these glasses can miss those of real films by about 2 eV either way. Silica's is 9.9 eV against a measured 8.9 (Afanas'ev and Stesmans, 2000).", "The quick quench leaves defects in some films, such as molecules of water, or silicon with under four anions."], "this_stack": {"electron_barrier_ev": -0.439, "hole_barrier_ev": 3.705, "r2scan_gap_at_one_k_point_ev": 1.04}, "mean_of_all_stacks": {"electron_barrier_ev": 0.0, "hole_barrier_ev": 3.264, "percent_with_a_gap": 100.0}, "partly_crystallised": false, "strongest_bragg_peak_of_the_cations": 0.276, "closest_pair_across_without_hydrogen": {"atoms": "S–O", "angstrom": 3.01}, "hydrogens_on_no_anion": 0, "oxygens_with_two_or_more_hydrogens": 1, "quench_ps": 14.7, "structure_from_learned_potential": {"lattice_angstrom": [[10.97, 0.0, 0.0], [-5.485, 9.5, 0.0], [0.0, 0.0, 26.541]], "sites_fractional": [["W", 0.168, 0.6866, 0.0612], ["S", 0.835, 0.3535, 0.0018], ["S", 0.834, 0.3518, 0.1191], ["W", 0.3345, 0.0193, 0.0598], ["S", 0.0019, 0.6853, 0.0016], ["S", 0.0007, 0.6867, 0.1194], ["W", 0.1681, 0.1863, 0.0595], ["S", 0.8347, 0.8524, 0.001], ["S", 0.8354, 0.8537, 0.1187], ["W", 0.3353, 0.5193, 0.0604], ["S", 0.0014, 0.187, 0.0008], ["S", 0.0005, 0.1851, 0.118], ["W", 0.5018, 0.8526, 0.0602], ["S", 0.1686, 0.5219, 0.0031], ["S", 0.1681, 0.5184, 0.1197], ["W", 0.5013, 0.3526, 0.0594], ["S", 0.1674, 0.0189, 0.0008], ["S", 0.1676, 0.0202, 0.1184], ["W", 0.6685, 0.6859, 0.0602], ["S", 0.3341, 0.3536, 0.0006], ["S", 0.3352, 0.3523, 0.1182], ["W", 0.8345, 0.019, 0.0595], ["S", 0.5017, 0.6856, 0.0017], ["S", 0.5018, 0.6862, 0.1192], ["W", 0.6675, 0.1859, 0.0599], ["S", 0.3343, 0.8513, 0.0016], ["S", 0.3358, 0.854, 0.1192], ["W", 0.8342, 0.5192, 0.0605], ["S", 0.5013, 0.1855, 0.0007], ["S", 0.501, 0.1862, 0.1185], ["W", 0.001, 0.8523, 0.0599], ["S", 0.6688, 0.5198, 0.0009], ["S", 0.6669, 0.5186, 0.1189], ["W", 0.0011, 0.3527, 0.0603], ["S", 0.6681, 0.0191, 0.0012], ["S", 0.6687, 0.0199, 0.1186], ["O", 0.9868, 0.7719, 0.4758], ["Hf", 0.3517, 0.0641, 0.5147], ["Nb", 0.2266, 0.5439, 0.3636], ["O", 0.9248, 0.9747, 0.5202], ["O", 0.2442, 0.118, 0.2985], ["O", 0.4485, 0.442, 0.5577], ["O", 0.6334, 0.772, 0.8205], ["Nb", 0.5499, 0.8597, 0.8586], ["Nb", 0.7331, 0.334, 0.6708], ["O", 0.4936, 0.8099, 0.7101], ["O", 0.5436, 0.2397, 0.5294], ["O", 0.6356, 0.1785, 0.6254], ["O", 0.7888, 0.5162, 0.7239], ["O", 0.12, 0.3701, 0.8055], ["O", 0.3174, 0.7202, 0.3335], ["O", 0.2167, 0.7964, 0.6296], ["O", 0.0319, 0.1384, 0.3068], ["O", 0.2746, 0.3454, 0.6406], ["O", 0.6279, 0.2651, 0.8399], ["Nb", 0.8543, 0.7726, 0.5222], ["O", 0.1482, 0.151, 0.3999], ["Nb", 0.2494, 0.5097, 0.8464], ["O", 0.0863, 0.4858, 0.7199], ["O", 0.8527, 0.126, 0.7961], ["O", 0.4095, 0.0161, 0.3129], ["O", 0.0114, 0.1055, 0.6118], ["Hf", 0.3203, 0.8733, 0.3806], ["Nb", 0.0941, 0.6084, 0.6685], ["O", 0.9946, 0.7397, 0.6765], ["Nb", 0.1237, 0.7156, 0.4771], ["O", 0.4424, 0.3117, 0.3854], ["Hf", 0.8739, 0.9405, 0.8299], ["O", 0.0514, 0.1949, 0.7216], ["O", 0.1663, 0.715, 0.5387], ["O", 0.2186, 0.654, 0.8207], ["O", 0.4712, 0.6167, 0.629], ["O", 0.2788, 0.9152, 0.4588], ["O", 0.1852, 0.443, 0.2901], ["Nb", 0.594, 0.7615, 0.6668], ["O", 0.7439, 0.7267, 0.4475], ["O", 0.8348, 0.1811, 0.5675], ["O", 0.414, 0.4872, 0.852], ["Nb", 0.3112, 0.3247, 0.4305], ["O", 0.4644, 0.5007, 0.4572], ["Nb", 0.2028, 0.2651, 0.2724], ["O", 0.8748, 0.8084, 0.8786], ["O", 0.8465, 0.3506, 0.7932], ["Nb", 0.7624, 0.1892, 0.8495], ["Nb", 0.8304, 0.7131, 0.7146], ["O", 0.6786, 0.4348, 0.3246], ["O", 0.6547, 0.0241, 0.5018], ["O", 0.7915, 0.8089, 0.6621], ["O", 0.1957, 0.5496, 0.6233], ["Nb", 0.6233, 0.0468, 0.5774], ["O", 0.6202, 0.6484, 0.7245], ["O", 0.9185, 0.4837, 0.6429], ["O", 0.0257, 0.4417, 0.3667], ["O", 0.4898, 0.3775, 0.7718], ["O", 0.2132, 0.0181, 0.5677], ["O", 0.9867, 0.5032, 0.4726], ["O", 0.7791, 0.2526, 0.4192], ["O", 0.4621, 0.8992, 0.8035], ["Nb", 0.1209, 0.8866, 0.6214], ["O", 0.6475, 0.4242, 0.6277], ["Nb", 0.5986, 0.414, 0.5606], ["O", 0.4168, 0.7143, 0.8926], ["O", 0.5135, 0.0225, 0.4033], ["O", 0.1818, 0.0337, 0.6717], ["Nb", 0.7295, 0.8025, 0.389], ["O", 0.3747, 0.5872, 0.7709], ["O", 0.9498, 0.7878, 0.5812], ["O", 0.9013, 0.865, 0.3556], ["O", 0.8801, 0.2896, 0.8957], ["O", 0.4208, 0.3943, 0.2755], ["O", 0.44, 0.9739, 0.5571], ["O", 0.6657, 0.7498, 0.5358], ["O", 0.1514, 0.3343, 0.5494], ["O", 0.6118, 0.2567, 0.7258], ["O", 0.2109, 0.7545, 0.7233], ["Nb", 0.9754, 0.1593, 0.5421], ["O", 0.3066, 0.2108, 0.4811], ["Nb", 0.1348, 0.1765, 0.6643], ["Nb", 0.2994, 0.488, 0.5863], ["O", 0.9517, 0.2038, 0.4729], ["O", 0.1653, 0.9033, 0.3623], ["O", 0.8969, 0.8427, 0.7651], ["O", 0.8458, 0.2591, 0.6972], ["O", 0.5694, 0.0489, 0.8873], ["O", 0.1494, 0.4348, 0.9056], ["O", 0.1828, 0.412, 0.4317], ["O", 0.2262, 0.6786, 0.4191], ["O", 0.7493, 0.9965, 0.8751], ["O", 0.6296, 0.9124, 0.6165], ["Nb", 0.5185, 0.4544, 0.3342], ["Nb", 0.9785, 0.3629, 0.4348], ["Nb", 0.6771, 0.0575, 0.4337], ["O", 0.5526, 0.7975, 0.4336], ["O", 0.0618, 0.087, 0.8481], ["O", 0.3682, 0.6262, 0.5296], ["Nb", 0.6682, 0.3817, 0.7842], ["O", 0.7731, 0.9962, 0.3908], ["O", 0.7487, 0.5599, 0.5274], ["Nb", 0.5327, 0.5566, 0.7947], ["Nb", 0.0913, 0.0266, 0.3479], ["Nb", 0.9679, 0.3002, 0.7538], ["O", 0.7078, 0.5629, 0.8133], ["O", 0.1637, 0.2371, 0.2097], ["O", 0.3463, 0.4653, 0.3618], ["O", 0.6126, 0.6559, 0.3445], ["Nb", 0.3394, 0.7425, 0.7624], ["Nb", 0.5228, 0.6743, 0.4879], ["H", 0.1148, 0.4504, 0.2708], ["H", 0.5042, 0.0923, 0.3177], ["H", 0.3516, 0.0599, 0.3029], ["H", 0.7466, 0.4208, 0.3427], ["H", 0.0451, 0.3737, 0.9061], ["H", 0.5003, 0.0763, 0.8799], ["H", 0.1266, 0.0803, 0.8705], ["H", 0.8199, 0.7087, 0.8723]]}, "structure_after_r2scan": {"lattice_angstrom": [[10.97, 0.0, 0.0], [-5.485, 9.5, 0.0], [0.0, 0.0, 26.541]], "sites_fractional": [["W", 0.1675, 0.7331, 0.0611], ["S", 0.8342, 0.3996, 0.0016], ["S", 0.8342, 0.3993, 0.1199], ["W", 0.3343, 0.0659, 0.0606], ["S", 0.001, 0.7326, 0.0017], ["S", 0.0006, 0.7329, 0.12], ["W", 0.1678, 0.2327, 0.0609], ["S", 0.8339, 0.8993, 0.0017], ["S", 0.8347, 0.8994, 0.1202], ["W", 0.3345, 0.5661, 0.0608], ["S", 1.0, 0.2312, 0.0021], ["S", 0.0007, 0.233, 0.1198], ["W", 0.501, 0.8995, 0.0611], ["S", 0.1679, 0.5674, 0.0021], ["S", 0.1675, 0.5659, 0.12], ["W", 0.5009, 0.3995, 0.0607], ["S", 0.1673, 0.066, 0.0015], ["S", 0.1678, 0.0656, 0.1196], ["W", 0.668, 0.7328, 0.0611], ["S", 0.3345, 0.3996, 0.0016], ["S", 0.3345, 0.3995, 0.1199], ["W", 0.8339, 0.0655, 0.0611], ["S", 0.5019, 0.7333, 0.0021], ["S", 0.5009, 0.7325, 0.1202], ["W", 0.6677, 0.2327, 0.0608], ["S", 0.3344, 0.899, 0.0017], ["S", 0.3343, 0.8999, 0.12], ["W", 0.8343, 0.566, 0.0609], ["S", 0.5012, 0.2327, 0.0015], ["S", 0.5007, 0.2326, 0.1197], ["W", 0.0008, 0.8993, 0.0607], ["S", 0.6679, 0.5664, 0.0017], ["S", 0.6674, 0.5656, 0.12], ["W", 0.0007, 0.3994, 0.0607], ["S", 0.6678, 0.0657, 0.0019], ["S", 0.6676, 0.0663, 0.1202], ["O", 0.9829, 0.756, 0.4721], ["Hf", 0.3629, 0.0559, 0.5159], ["Nb", 0.2367, 0.5451, 0.3664], ["O", 0.9267, 0.9661, 0.5134], ["O", 0.2438, 0.1115, 0.3016], ["O", 0.4512, 0.4259, 0.5562], ["O", 0.6361, 0.7492, 0.8179], ["Nb", 0.546, 0.8348, 0.8533], ["Nb", 0.7415, 0.3208, 0.6715], ["O", 0.4538, 0.7566, 0.7062], ["O", 0.5571, 0.2287, 0.5297], ["O", 0.6399, 0.1625, 0.6269], ["O", 0.7912, 0.5003, 0.7214], ["O", 0.1206, 0.3506, 0.8071], ["O", 0.3285, 0.7207, 0.3373], ["O", 0.2293, 0.7808, 0.6338], ["O", 0.0327, 0.1343, 0.3114], ["O", 0.2685, 0.3175, 0.6344], ["O", 0.6296, 0.2465, 0.8391], ["Nb", 0.8502, 0.7635, 0.5197], ["O", 0.1436, 0.1393, 0.404], ["Nb", 0.2581, 0.4907, 0.8505], ["O", 0.1177, 0.4874, 0.7209], ["O", 0.8562, 0.1083, 0.7916], ["O", 0.4155, 0.013, 0.3171], ["O", 0.0026, 0.0888, 0.608], ["Hf", 0.3283, 0.8723, 0.3851], ["Nb", 0.0989, 0.5958, 0.6688], ["O", 0.991, 0.7217, 0.6693], ["Nb", 0.1223, 0.7092, 0.4806], ["O", 0.4355, 0.2947, 0.3833], ["Hf", 0.8737, 0.9178, 0.8266], ["O", 0.0586, 0.1823, 0.7182], ["O", 0.1548, 0.7315, 0.5449], ["O", 0.2024, 0.6207, 0.8227], ["O", 0.4666, 0.5938, 0.6251], ["O", 0.2823, 0.9046, 0.4621], ["O", 0.1905, 0.441, 0.2939], ["Nb", 0.5785, 0.7331, 0.6671], ["O", 0.74, 0.7175, 0.4459], ["O", 0.8328, 0.1691, 0.5662], ["O", 0.4169, 0.4598, 0.8531], ["Nb", 0.3132, 0.3104, 0.431], ["O", 0.471, 0.4834, 0.4579], ["Nb", 0.2009, 0.2583, 0.2747], ["O", 0.8802, 0.7916, 0.8755], ["O", 0.8529, 0.3359, 0.793], ["Nb", 0.7623, 0.1688, 0.8478], ["Nb", 0.8282, 0.6953, 0.7095], ["O", 0.6791, 0.4276, 0.3286], ["O", 0.6537, 0.0081, 0.5018], ["O", 0.7804, 0.7851, 0.6591], ["O", 0.1928, 0.5278, 0.6195], ["Nb", 0.6245, 0.0297, 0.5795], ["O", 0.6144, 0.626, 0.7228], ["O", 0.9264, 0.4709, 0.6422], ["O", 0.0347, 0.4469, 0.37], ["O", 0.4954, 0.3587, 0.7701], ["O", 0.2252, 0.0141, 0.5683], ["O", 0.0028, 0.4979, 0.4812], ["O", 0.7869, 0.2699, 0.4192], ["O", 0.4489, 0.8578, 0.7993], ["Nb", 0.1274, 0.8627, 0.6159], ["O", 0.6548, 0.411, 0.6258], ["Nb", 0.6044, 0.4031, 0.5595], ["O", 0.411, 0.6843, 0.8867], ["O", 0.5205, 0.0253, 0.4105], ["O", 0.1716, 0.0054, 0.6666], ["Nb", 0.7236, 0.7946, 0.388], ["O", 0.3704, 0.5599, 0.7754], ["O", 0.9501, 0.7879, 0.578], ["O", 0.8993, 0.8616, 0.3574], ["O", 0.8735, 0.2647, 0.8957], ["O", 0.4203, 0.3859, 0.2764], ["O", 0.4423, 0.9571, 0.5583], ["O", 0.6644, 0.7421, 0.5341], ["O", 0.1477, 0.3137, 0.5431], ["O", 0.6211, 0.2408, 0.7262], ["O", 0.1878, 0.7392, 0.7271], ["Nb", 0.9709, 0.1447, 0.5395], ["O", 0.3172, 0.1993, 0.4808], ["Nb", 0.1293, 0.1509, 0.66], ["Nb", 0.2956, 0.4671, 0.5838], ["O", 0.9296, 0.1871, 0.4691], ["O", 0.1727, 0.9013, 0.3667], ["O", 0.8931, 0.8238, 0.7602], ["O", 0.8624, 0.2586, 0.6974], ["O", 0.5635, 0.0218, 0.881], ["O", 0.1511, 0.409, 0.9073], ["O", 0.1831, 0.3997, 0.4337], ["O", 0.2267, 0.6732, 0.422], ["O", 0.7473, 0.9766, 0.8688], ["O", 0.6258, 0.895, 0.6197], ["Nb", 0.5178, 0.4468, 0.3344], ["Nb", 0.9872, 0.3648, 0.4367], ["Nb", 0.6946, 0.0753, 0.437], ["O", 0.53, 0.7595, 0.4297], ["O", 0.0622, 0.0666, 0.842], ["O", 0.3579, 0.6037, 0.5266], ["Nb", 0.677, 0.3678, 0.7847], ["O", 0.7561, 0.9849, 0.3924], ["O", 0.7518, 0.5534, 0.5263], ["Nb", 0.53, 0.5334, 0.7937], ["Nb", 0.0925, 0.0198, 0.3501], ["Nb", 0.9786, 0.2826, 0.7562], ["O", 0.7107, 0.5444, 0.8123], ["O", 0.1554, 0.2249, 0.2131], ["O", 0.3536, 0.4622, 0.3651], ["O", 0.6146, 0.65, 0.342], ["Nb", 0.3043, 0.6977, 0.7624], ["Nb", 0.5176, 0.6561, 0.4864], ["H", 0.1265, 0.4563, 0.2735], ["H", 0.512, 0.0872, 0.3188], ["H", 0.3584, 0.0573, 0.3069], ["H", 0.7384, 0.4072, 0.3495], ["H", 0.0471, 0.3525, 0.9084], ["H", 0.4938, 0.0495, 0.8749], ["H", 0.1286, 0.071, 0.8664], ["H", 0.8275, 0.6905, 0.8733]]}, "definitions": "The barrier for holes is the channel's valence edge less the insulator's, and that for electrons is the insulator's conduction edge less the channel's. By our own rule, the glass's valence edge passes over one filled level for every 20 anions, which in oxides usually puts it 0.2 to 0.7 eV under the highest, and with nitrogen can put it further. Its conduction edge passes over up to as many empty levels that are spread over fewer than ten atoms.", "run_times": ["r²SCAN and HSE06 on the channel in our DFT code, 2 runs (3 to 12 atoms): 22 to 28 s each on 16 vCPUs (AMD EPYC, Intel Xeon).", "melt, quench and vibrations of the glass with PET-MAD, 6 runs (100 atoms): 1,700 to 2,120 s each on 4 vCPUs (AMD EPYC).", "r²SCAN relaxation of the glass in our DFT code, 6 runs (100 atoms): 446 to 1,122 s each on 16 vCPUs (AMD EPYC, Intel Xeon).", "levels of the glass in our DFT code, once with HSE06 and twice with dielectric-dependent PBE0, 6 runs (100 atoms): 338 to 763 s each on 16 vCPUs (AMD EPYC, Intel Xeon).", "melt and quench of the film with PET-MAD, 16 runs (119 atoms): 1,902 to 2,332 s each on 4 vCPUs (AMD EPYC).", "relaxation of the sheet on the film with PET-MAD and D3, 16 runs (155 atoms): 352 to 698 s each on 4 vCPUs (AMD EPYC).", "r²SCAN+rVV10 relaxation of the stack in our DFT code, 16 runs (155 atoms): 66 to 136 s each on 16 vCPUs (AMD EPYC)."]}